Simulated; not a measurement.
{"subject": "Segregation of Mo in place of Co to the Σ11 (113)[1-10] symmetric tilt boundary of CoSi2 (fluorite)", "series": ["Guests in place of Co at the Σ11 (113)[1-10] symmetric tilt boundary of CoSi2 (fluorite), in which the guest changes", "Mo in place of Co at the grain boundaries of CoSi2 (fluorite), in which the boundary changes"], "method": "Plane-wave PAW r²SCAN, at a cutoff of 510 eV, with no spin–orbit coupling, zero-point energy or entropy. The periodic cell has 180 sites and one guest for every 0.94 nm² of the boundary, 8.4 Å from its images. Its size is fixed, and its second boundary, whose atoms are held, is 12.1 Å away. The learned potential PET-MAD proposed forms at the boundary from 65 starts. r²SCAN relaxed 12 of those forms, mostly the likeliest to be lowest. The perfect crystal, in a cell of 96 sites, was searched likewise. Throughout, the perfect crystal included, the guest replaces one Co atom. It may prefer another sort of site, which isn't compared here. A guest beside a vacancy wasn't tried, and a large one may lie lower there. Relaxations ran to 0.015 eV/Å, looser than the program's default, on 4 k-points with a Gaussian smearing of 0.25 eV. Each energy is a single point on 25 k-points, at a smearing of 0.15 eV, with a search for lower electronic states, extrapolated to no smearing. In those the program solves a few k-points and interpolates to the rest, which isn't its default, and the search's trials take a coarser mesh. The other cells' meshes are about as dense. The other methods are such single points on r²SCAN's lowest structures, scaled to their own volume of CoSi2: PBEsol (390 eV, lengths × 0.9993) and RPBE (390 eV, lengths × 1.0144). Neighbours are an element's atoms up to 1.25 times as far as its nearest. A Bader charge is left out where the program warned that the basins are ill-defined. A segregation energy is a form's energy less that of the guest's lowest form in the perfect crystal, so a negative one means that the boundary binds it. Whether the guest would dissolve or precipitate isn't tested.", "known_errors": "In our tests on 6 cases in conducting compounds, twice the area moved the lowest segregation energy by 0.03 eV on average (3% of the mean size, and at most 0.05 eV), and the change in the work of separation by 0.02 eV on average (2% of the mean size, and at most 0.03 eV). Harder searches on other potentials found a form over 0.05 eV lower, in the bulk or at the boundary, in 1 of 20 random cases, and on the faces in 1 of 20. The wider cells were of NiAl, RuAl and TiN, the searches were in those, ZrN and TaN, and neither had a silicide or an antisite. ", "lab_check": "Too few measurements could be compared to pass or fail our segregation energies in conducting compounds. Against the only one, a loosely measured free energy in NiAl, r²SCAN bound the guest too strongly, by 438% of the measured size.", "clean_boundary": {"method": "r²SCAN", "crystal": "fluorite", "sigma": 11, "disorientation_deg": 50.48, "energy_J_m2": 1.024, "excess_volume_A": 0.06, "work_of_separation_J_m2": 3.26, "roomiest_hole_radius_A": 2.29, "roomiest_hole_radius_in_the_bulk_A": 2.3, "repeat_in_coincidence_cells": 2, "found_by": "A search of 2,272 trials on interatomic potentials, ranked by the learned PET-MAD, varied the grains' slide, the boundary's number of atoms and its repeat, at the crystal's composition. r²SCAN relaxed the lowest candidates, and this is the lowest of those that ended soundly, or the simplest that ties with it."}, "in_the_perfect_crystal": [{"form": "off its site, with one Co site left empty 2.5 Å away", "r²SCAN": {"site_without_the_guest": {"neighbours": "8 Si at a mean 2.30 Å", "Voronoi_volume_A3": 10.6}, "guest_off_that_site_A": 2.53, "guest_to_neighbours_A": {"Si": [2.39, 2.4, 2.4, 2.4, 2.52, 2.52, 2.52, 2.52], "Co": [2.69, 2.69, 2.69, 2.69, 2.72]}, "guest_Voronoi_volume_A3": 11.4, "largest_move_of_the_host_A": 0.19, "guest_Bader_charge_e": 0.11, "guest_Hirshfeld_moment_muB": 0.0}, "PBEsol": {"guest_Hirshfeld_moment_muB": 0.0}, "RPBE": {"guest_Hirshfeld_moment_muB": 0.0}}], "at_the_boundary": [{"form": "in place of Co, on the plane (the roomiest site)", "such_places_per_nm2": 2.13, "r²SCAN": {"site_without_the_guest": {"neighbours": "9 Si at a mean 2.48 Å and 1 Co at a mean 2.73 Å", "Voronoi_volume_A3": 12.2}, "guest_to_neighbours_A": {"Si": [2.48, 2.53, 2.53, 2.55, 2.55, 2.56, 2.63, 2.64, 2.67], "Co": [2.8]}, "guest_Voronoi_volume_A3": 13.9, "largest_move_of_the_host_A": 0.2, "guest_Hirshfeld_moment_muB": 0.0, "segregation_energy_eV": -1.75}, "PBEsol": {"guest_Hirshfeld_moment_muB": 0.0}, "RPBE": {"guest_Hirshfeld_moment_muB": 0.0}}, {"form": "in place of Co, on the plane", "such_places_per_nm2": 2.13, "r²SCAN": {"site_without_the_guest": {"neighbours": "9 Si at a mean 2.47 Å and 1 Co at a mean 2.73 Å", "Voronoi_volume_A3": 12.2}, "guest_to_neighbours_A": {"Si": [2.48, 2.54, 2.54, 2.55, 2.56, 2.57, 2.58, 2.65, 2.65], "Co": [2.76]}, "guest_Voronoi_volume_A3": 13.8, "largest_move_of_the_host_A": 0.15, "guest_Bader_charge_e": 0.15, "guest_Hirshfeld_moment_muB": 0.0, "segregation_energy_eV": -1.72}}, {"form": "off its site, 1.0 Å from the plane, with one Co site left empty 2.3 Å away", "such_places_per_nm2": 2.13, "r²SCAN": {"site_without_the_guest": {"neighbours": "7 Si at a mean 2.35 Å and 5 Co at a mean 2.65 Å", "Voronoi_volume_A3": 10.9}, "guest_off_that_site_A": 2.34, "guest_to_neighbours_A": {"Si": [2.42, 2.44, 2.46, 2.49, 2.49, 2.51, 2.57, 2.9], "Co": [2.72, 2.73, 2.75, 2.88, 2.92]}, "guest_Voronoi_volume_A3": 12.9, "largest_move_of_the_host_A": 0.39, "guest_Bader_charge_e": 0.19, "guest_Hirshfeld_moment_muB": 0.0, "segregation_energy_eV": -1.62}}, {"form": "off its site, 1.1 Å from the plane, with one Co site left empty 2.6 Å away", "such_places_per_nm2": 2.13, "r²SCAN": {"site_without_the_guest": {"neighbours": "8 Si at a mean 2.31 Å", "Voronoi_volume_A3": 10.8}, "guest_off_that_site_A": 2.61, "guest_to_neighbours_A": {"Si": [2.36, 2.41, 2.42, 2.49, 2.49, 2.49, 2.56, 2.87], "Co": [2.7, 2.74, 2.99, 3.03]}, "guest_Voronoi_volume_A3": 13.0, "largest_move_of_the_host_A": 0.28, "guest_Bader_charge_e": 0.08, "guest_Hirshfeld_moment_muB": 0.0, "segregation_energy_eV": -0.17}}, {"form": "off its site, 1.1 Å from the plane, with one Co site (the tightest) left empty 2.6 Å away", "such_places_per_nm2": 2.13, "r²SCAN": {"site_without_the_guest": {"neighbours": "8 Si at a mean 2.30 Å and 1 Co at a mean 2.62 Å", "Voronoi_volume_A3": 10.3}, "guest_off_that_site_A": 2.61, "guest_to_neighbours_A": {"Si": [2.45, 2.46, 2.47, 2.49, 2.51, 2.52, 2.56, 2.96], "Co": [2.77, 2.8, 2.88, 2.9]}, "guest_Voronoi_volume_A3": 13.4, "largest_move_of_the_host_A": 0.37, "guest_Bader_charge_e": 0.13, "guest_Hirshfeld_moment_muB": 0.0, "segregation_energy_eV": -0.17}}, {"form": "off its site, 1.1 Å from the plane, with one Co site left empty 2.6 Å away", "such_places_per_nm2": 2.13, "r²SCAN": {"site_without_the_guest": {"neighbours": "8 Si at a mean 2.29 Å", "Voronoi_volume_A3": 10.4}, "guest_off_that_site_A": 2.62, "guest_to_neighbours_A": {"Si": [2.42, 2.42, 2.45, 2.48, 2.49, 2.51, 2.54, 2.78], "Co": [2.74, 2.77, 2.98, 3.0]}, "guest_Voronoi_volume_A3": 13.2, "largest_move_of_the_host_A": 0.3, "guest_Bader_charge_e": 0.12, "guest_Hirshfeld_moment_muB": 0.0, "segregation_energy_eV": -0.1}}], "lowest_form": {"segregation_energy_eV": {"r²SCAN": -1.75, "PBEsol": -1.57, "RPBE": -1.51}, "agreement": "The methods agree on the sign. In r²SCAN, PBEsol and RPBE the boundary binds the guest. They span 0.24 eV, or 14% of the largest."}, "cohesion": {"method": "The cell is parted at the weakest cut that was found for the clean boundary (others may be as weak) by 13 Å of vacuum, with a dipole correction, and relaxed. The change in the work of separation is the guest's energy on the faces less that in its lowest form at the boundary (Rice and Wang's measure), so a positive one strengthens it and a negative one embrittles it. This is ideal brittle parting, with no plasticity, and it matters only as far as the guest gathers there. r²SCAN relaxed 5 of the potential's forms on the faces.", "lab_check": "Too few measurements could be compared to pass or fail our changes to cohesion in conducting compounds. r²SCAN had the right sign for 0 of 2 guests that mechanical tests find to strengthen NiAl's boundaries, or for 2 of 2 with the guest left where the cut finds it. No other compound was checked.", "doubts": ["Some of these results are doubtful; see the notes after them."], "with_the_guest_in_its_lowest_form_on_or_just_under_either_face": {"form": "0.9 Å beneath the outermost plane of a face that ends in Co and Si, though open to the vacuum, with one Co site left empty 2.6 Å away", "r²SCAN": {"site_without_the_guest": {"neighbours": "5 Si at a mean 2.28 Å"}, "guest_off_that_site_A": 2.65, "guest_to_neighbours_A": {"Si": [2.41, 2.44, 2.44, 2.47, 2.49, 2.53], "Co": [2.64, 2.73, 2.73]}, "largest_move_of_the_host_A": 0.58, "guest_Bader_charge_e": 0.35, "guest_Hirshfeld_moment_muB": 0.0, "change_in_work_function_eV": -0.2, "segregation_energy_eV": -2.12}, "PBEsol": {"guest_Hirshfeld_moment_muB": 0.0}, "RPBE": {"guest_Hirshfeld_moment_muB": 0.0}, "change_in_work_of_separation_eV_per_guest": {"r²SCAN": -0.37, "PBEsol": -0.38, "RPBE": -0.29}, "at_this_coverage": {"r²SCAN": {"J_m2": -0.06, "percent_of_the_clean_work": -1.9}}, "agreement": "The methods agree on the sign. In r²SCAN, PBEsol and RPBE it lowers the work of separation of the boundary. They span 0.09 eV, or 24% of the largest."}, "with_the_guest_left_where_that_cut_finds_it": {"form": "in place of Co, in the outermost plane of a face", "r²SCAN": {"site_without_the_guest": {"neighbours": "5 Si at a mean 2.28 Å"}, "guest_off_that_site_A": 0.4, "guest_to_neighbours_A": {"Si": [2.37, 2.39, 2.44, 2.52, 2.6], "Co": [3.18]}, "largest_move_of_the_host_A": 0.18, "guest_Bader_charge_e": 0.12, "guest_Hirshfeld_moment_muB": 0.65, "change_in_work_function_eV": -0.34, "segregation_energy_eV": -1.45}, "PBEsol": {"guest_Hirshfeld_moment_muB": 0.0}, "RPBE": {"guest_Hirshfeld_moment_muB": 0.0}, "change_in_work_of_separation_eV_per_guest": {"r²SCAN": 0.3, "PBEsol": 0.39, "RPBE": 0.38}, "at_this_coverage": {"r²SCAN": {"J_m2": 0.05, "percent_of_the_clean_work": 1.6}}, "agreement": "The methods agree on the sign. In r²SCAN, PBEsol and RPBE it raises the work of this parting, which isn't the easiest. They span 0.09 eV, or 23% of the largest."}, "notes_on_the_results": {"doubts": ["Relaxed again without the guest, the host of the form that the cut leaves ends in another form, 0.08 eV below the clean parted cell in r²SCAN. The guest's energies there count from that host. If it takes that form only once the guest has gone, they're too high by as much.", "In r²SCAN, on the faces, the cell without the guest is magnetic, which may be an artefact.", "So its faces are metastable, and the value of a guest that disturbs them is unsure by up to about 0.6 eV."]}}, "structure": {"about": "The lowest form at the boundary, relaxed in r²SCAN, in Å, from the guest outwards. The boundary is normal to z.", "cell": [[9.397, 6.233, 0.0], [-5.638, 6.233, 0.0], [0.0, 0.0, 24.167]], "atoms": "Mo 0.00 0.00 0.00; Si 0.06 -2.48 0.12; Si -1.89 0.66 -1.55; Si 1.85 0.73 -1.57; Si -0.02 2.25 1.19; Si 1.86 0.58 1.65; Si -1.90 0.54 1.62; Si -0.08 -1.00 -2.43; Si -0.01 2.41 -1.08; Si -0.02 -1.15 2.41; Co 1.88 -1.61 -1.29; Co 3.68 0.04 0.05; Co -3.79 0.03 0.07; Co 0.03 -3.30 -2.05; Co 1.88 -0.40 -3.54; Co -1.91 2.88 2.13; Co 1.88 2.91 2.15; Co -1.91 -0.39 -3.58; Co 0.00 -3.47 2.17; Co -1.91 2.99 -2.05; Co 1.87 -0.52 3.61; Co -1.91 -0.55 3.61; Co 1.91 3.04 -2.04; Si 3.67 -2.32 0.09; Si 1.95 3.92 0.10; Si -1.87 -3.89 -1.06; Si 3.73 2.16 1.20; Si 3.74 2.22 -1.07; Si -3.74 2.22 -1.07; Si -3.69 -0.98 -2.36; Si -3.76 2.14 1.21; Si -3.86 -2.35 0.11; Si 3.73 -1.07 2.37; Si 3.82 -0.96 -2.33; Si -3.76 -1.13 2.38; Si -1.87 -4.07 1.18; Si -1.89 -2.68 -3.28; Si 1.87 -2.71 -3.36; Si 1.86 -2.80 3.38; Si -1.89 -2.82 3.36; Si 0.00 0.17 -4.78; Si -0.02 3.44 3.37; Si -0.02 0.04 4.82; Si 1.87 1.86 -4.07; Si 1.86 1.73 4.13; Si -0.01 3.57 -3.29; Si -1.89 1.72 4.13; Si -1.89 1.86 -4.08; Co -3.78 -3.29 -1.99; Co -3.77 -3.43 2.10; Co -0.01 2.43 -5.26; Co -0.02 2.29 5.33; Si 5.63 0.47 1.45; Si 5.63 0.58 -1.40; Si -5.64 0.48 1.54; Si -5.65 0.69 -1.51; Co -5.62 -1.56 -1.24; Si 1.87 5.18 2.36; Si 0.00 -4.40 -4.09; Si 1.81 5.30 -2.34; Si 3.75 0.16 -4.78; Si 1.87 -1.52 -5.60; Si 3.77 3.42 3.37; Si -1.89 -1.53 -5.61; Si -3.79 0.16 -4.80; Si 3.76 0.02 4.84; Si 3.77 3.52 -3.34; Si -3.77 0.01 4.85; Si -0.01 -4.54 4.17; Si 1.87 -1.66 5.66; Si -1.90 -1.66 5.66; Co -1.82 -6.17 -0.01; Co 5.63 -0.37 -3.51; Co 5.62 -0.51 3.52; Co -5.65 -0.41 -3.51; Co -5.64 -0.54 3.56; Co -1.89 -3.81 -5.26; Co -0.01 -0.94 -6.76; Co -0.01 -1.07 6.82; Co 3.75 2.28 5.34; Co -1.89 -3.96 5.34; Co 3.75 2.40 -5.29; Co -3.77 2.27 5.35; Co -3.77 2.40 -5.30; Si 5.63 1.86 -4.06; Si 5.63 1.72 4.13; Si -0.02 -3.25 -6.47; Si -0.02 4.60 5.63; Si -0.01 4.73 -5.58; Si -0.01 -3.38 6.52; Si 1.87 2.85 6.51; Si -1.89 2.84 6.53; Si 1.87 2.99 -6.47; Si -1.88 2.98 -6.48; Si -0.01 1.32 -7.28; Si -0.01 1.17 7.32; Co 3.76 -0.95 -6.77; Co -3.78 -0.95 -6.78; Co 3.75 -1.09 6.85; Co -3.78 -1.10 6.86; Si -1.88 -6.07 -4.76; Si -1.89 -6.21 4.80; Si -5.65 -1.52 -5.59; Si -5.64 -1.65 5.64; Si -3.76 -3.26 -6.48; Si -1.89 -0.38 -7.97; Si 1.87 -0.38 -7.97; Si -3.77 -3.39 6.52; Si 1.87 -0.52 8.03; Si -1.89 -0.52 8.04; Si 3.76 1.30 -7.29; Si 3.74 1.17 7.33; Si -3.76 1.30 -7.30; Si -3.78 1.16 7.34; Co 1.87 5.16 6.80; Co 1.87 5.29 -6.76; Co 1.87 1.87 -8.53; Co 1.87 1.73 8.58; Co -1.89 1.71 8.59; Co -1.88 1.86 -8.57; Si -0.02 -2.09 -8.73; Si -1.90 -4.92 -7.27; Si -0.02 -2.19 8.76; Si -1.88 -5.07 7.33; Co -0.01 -4.36 -8.54; Co -0.01 -4.51 8.58; Si 3.76 -2.09 -8.74; Si -3.76 -2.09 -8.75; Si 5.63 -0.38 -7.96; Si -5.65 -0.38 -7.98; Si 1.86 4.04 8.75; Si 5.64 -0.52 8.04; Si 1.86 4.15 -8.73; Si 3.76 -2.23 8.82; Si -5.66 -0.52 8.04; Si -3.77 -2.23 8.83; Si -0.01 2.45 -9.73; Si -0.09 2.30 9.77; Co 1.86 -1.53 -9.96; Co -1.88 -1.47 -9.99; Co 1.84 -1.67 10.07; Co -1.87 -1.62 10.09; Co 5.63 1.71 8.58; Co 5.63 1.86 -8.57; Si -1.89 -3.78 -9.73; Si -3.70 2.28 9.76; Si 3.75 2.42 -9.73; Si -3.77 2.42 -9.73; Si 1.88 0.81 -10.52; Si -1.97 -3.93 9.78; Si 3.82 2.28 9.76; Si 1.89 0.61 10.56; Si -1.90 0.86 -10.63; Si -1.90 0.75 10.68; Si 0.00 -0.79 -10.88; Si -0.01 -0.89 11.02; Co 0.00 4.76 -9.98; Co 0.02 4.62 10.09; Co -0.01 -3.35 10.84; Co 1.87 2.88 10.84; Co -5.66 -1.54 -9.96; Si 3.73 -0.86 -10.91; Si -3.78 -0.86 -10.91; Co -5.68 -1.67 10.07; Si 3.74 -1.05 11.03; Si -3.78 -1.05 11.03; Si -5.64 0.81 -10.52; Si -5.62 0.61 10.56; Si 5.62 0.86 -10.63; Si 5.62 0.75 10.68; Co 0.05 1.31 -12.04; Si 1.88 5.44 -10.88; Si -1.76 -2.55 -11.98; Si 1.74 -2.58 -11.97; Si 1.87 5.35 11.02; Si 0.12 3.68 -11.98; Co 3.68 1.25 12.08; Co -3.84 1.25 12.08; Si 3.62 3.65 -11.97; Co -1.83 -4.93 -12.04"}, "run_times": ["relaxations with the learned potential PET-MAD, which propose the guest's sites, 3 runs (96 to 180 atoms): 198 to 571 s each on 16 vCPUs (AMD EPYC).", "r²SCAN relaxation, 17 runs (96 to 180 atoms): 70 to 698 s each on 8 vCPUs (AMD EPYC, Intel Xeon).", "r²SCAN single point, with a search for lower electronic states, in the DFT code, 2 runs (96 atoms): 469 to 477 s each on 8 vCPUs (AMD EPYC).", "PBEsol stresses of the perfect crystal, for its lattice, in the DFT code (3 atoms): 6 s on 16 vCPUs (AMD EPYC).", "PBEsol single point, with a search for lower electronic states, in the DFT code, 2 runs (96 atoms): 176 to 405 s each on 8 vCPUs (AMD EPYC, Intel Xeon).", "RPBE stresses of the perfect crystal, for its lattice, in the DFT code (3 atoms): 6 s on 16 vCPUs (AMD EPYC).", "RPBE single point, with a search for lower electronic states, in the DFT code, 2 runs (96 atoms): 163 to 203 s each on 8 vCPUs (AMD EPYC).", "r²SCAN single point, with a search for lower electronic states, in the DFT code, 9 runs (180 atoms): 54 to 111 s each on one H200.", "PBEsol single point, with a search for lower electronic states, in the DFT code, 3 runs (180 atoms): 21 to 32 s each on one H200.", "RPBE single point, with a search for lower electronic states, in the DFT code, 2 runs (180 atoms): 22 to 23 s each on one H200.", "r²SCAN relaxation, 5 runs (180 atoms): 28 to 44 s each on one H100.", "r²SCAN relaxation, 6 runs (180 atoms): 597 to 2,393 s each on 16 vCPUs (AMD EPYC, AMD EPYC 9755, Intel Xeon).", "r²SCAN relaxation, 3 runs (180 atoms): 16 to 47 s each on one H200.", "r²SCAN single point, with a search for lower electronic states, in the DFT code, 7 runs (180 atoms): 82 to 211 s each on one H100.", "PBEsol single point, with a search for lower electronic states, in the DFT code, 3 runs (180 atoms): 40 to 45 s each on one H100.", "RPBE single point, with a search for lower electronic states, in the DFT code, 4 runs (180 atoms): 41 to 60 s each on one H100."]}